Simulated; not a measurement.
{"formula": "Zr4PdPt", "space_group": "Cmmm", "property": "optical response and colour of a metal", "method": {"name": "r²SCAN", "program": "dft", "known_error": "In our tests on 21 metals, its reflectance near 633 nm missed the measured one by 4 percentage points in the median, but by 19 to 28 in copper, TiN and AuAl₂, and in an earlier test by 38 in VN."}, "notes": ["The spectrum is that of independent particles, without local fields or spin–orbit coupling. The free electrons' damping isn't calculated, but taken as 0.1 eV. The transitions between bands are smeared by 0.1 eV, and their lifetimes, which would smooth peaks and dips, are left out.", "A reflectance is a flat surface's at normal incidence, and the colour is that of its mirror reflection in daylight. They and ε are means over polarisations. The film is free-standing and has that mean ε, and the sunlight is AM1.5G. The sphere is far smaller than the wavelength, and a value for a range is a mean over photon energy.", "The lowest plasmon is taken as the first energy at which ε₁ rises through zero with an ε₂ under 2, or under 5 if that zero is sharp. The strongest peak of energy loss can lie far higher. Over 8 eV ε₁ often grazes zero, so the plasmon can be many eV wide, and another zero could have counted. Its energy hasn't been tested against measurement."], "caution": "The crystal's structure or ground state is in some doubt; see the notes after the results.", "values": {"unscreened_plasma_energy_of_free_electrons_eV": 4.2, "least_unscreened_plasma_energy_over_polarisations_eV": 3.93, "polarisation_of_plasmon_and_onset": "along a", "lowest_plasmon_eV": 12.77, "interband_onset_eV": null, "reflectance_percent": {"450 nm": 58, "550 nm": 60, "633 nm": 62, "650 nm": 62}, "permittivity_at_633_nm": {"ε1": -4.2, "ε2": 28}, "interband_ε2": {"0.5 eV": 40, "0.75 eV": 45, "1 eV": 40, "1.25 eV": 32, "1.5 eV": 34, "2 eV": 27, "3 eV": 14, "5 eV": 13}, "plasmonic_quality_−ε1/ε2_at_633_nm": 0.15, "colour_CIELAB": {"L*": 82, "a*": 1, "b*": 2, "C*": 2}, "sunlight_absorbed_by_an_opaque_piece_percent": 38, "daylight_through_a_10_nm_film_percent": 19, "width_of_hyperbolic_range_eV": 0.0, "absorption_of_a_small_sphere_in_water_um2_per_um3": {"400 to 700 nm": 14, "700 to 1350 nm": 4.0}, "mean_interband_ε2_from_800_to_2500_nm": 38}, "structure": {"cell": {"a": 4.736, "b": 10.679, "c": 4.737}, "sites": [["Zr", "4i", 0, 0.3441, 0], ["Zr", "4j", 0, 0.1561, 0.5], ["Pd", "2a", 0, 0, 0], ["Pt", "2c", 0.5, 0, 0.5]], "relaxed_in": "r²SCAN", "starting_structure": "a calculated one from the Open Quantum Materials Database"}, "ground_state": {"method": "r²SCAN", "program": "dft", "energy_above_hull_meV_per_atom": 15, "magnetic_order": "none"}, "notes_on_the_results": {"notes": ["The free electrons' plasma energy is 4.20 eV (4.6 along a, 4.1 along b and 3.9 along c). The plasmon is given for light polarised along a, where the crystal conducts best. That polarisation's ε₁ first rises through zero at 0.71 eV, but with an ε₂ of 39 that is too damped to count as a plasmon. The lowest zero that is sharp, or has little loss, is the plasmon at 12.77 eV.", "Up to 8 eV, the mean ε₂ of the transitions between bands has a local peak of 15 at 4.8 eV. For light polarised along a, the ε₂ of the transitions between bands is already over 1 at 0.3 eV, the lowest energy that is looked at, so no onset is given. A clear window, in which it stays under 1 just above the plasmon, is looked for only where the plasmon lies under 5 eV.", "At 633 nm, depending on the polarisation, it reflects 63% along a, 60% along b and 63% along c, a contrast of 3 points.", "Between 0.5 and 5 eV, a small sphere of it in water absorbs with its most prominent peak at 3.58 eV, where its cross-section for each volume is 46 μm² per μm³ and ε is −2.5 + 7.5i for the polarisation that absorbs most. The sphere's plasmon needs ε₁ near −3.5 and a small ε₂.", "From 0.72 eV to 1.65 eV, ε₁ is negative for one polarisation and positive for another, and that is the widest of several such stretches. But to count as hyperbolic it has to be larger in size than ε₂ in both, and no such range is 0.05 eV wide. Within that stretch it comes nearest at 1.36 eV, where ε is 9.5 + 36i along a, −7.1 + 25i along b and 9.9 + 36i along c.", "The remaining notes are on the crystal's structure and ground state.", "Another structure of this formula, one from Alexandria in space group P4/mcc, lies 8 meV per atom below the crystal."]}, "run_times": {"this_property": ["r²SCAN single point with independent-particle optics (6 atoms, 480 k-points, 240-point k-mesh for the optics, 108 bands, k·p interpolation between the k-points): 85 s on 4 vCPUs (AMD EPYC)."]}}